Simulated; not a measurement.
{"formula": "Mg3MoO6", "space_group": "R3", "property": "surface energy and band edges", "of": {"face": "(0 0 0 1)", "terminations": ["Mg, with 3 O at 0.88 Å and Mg at 1.61 Å beneath it as cut", "Mg, with 3 O at 0.89 Å and Mo at 1.79 Å beneath it as cut"]}, "method": {"name": "r²SCAN on a slab", "program": "dft"}, "notes": ["Those differ slightly, which adds to the error of any difference between the runs, and can by itself fail a check.", "The cut breaks 26.4 Mg–O (2.11 to 2.22 Å) bonds per nm², for the two new faces together.", "The slab's two sides differ, so its energy and stress are their means, and any pair of numbers is in the order of the terminations.", "The slab is bare and stoichiometric. A learned potential (PET-OMat) chose its cut.", "The remaining notes are on the crystal's structure and ground state.", "The gap in r²SCAN is typically 20 to 30% too narrow, by our tests."], "caution": "Some of these results are doubtful; see the notes after them.", "values": {"mean_surface_energy_J_per_m2": null, "ionisation_energy_eV": null, "electron_affinity_eV": null}, "structure": {"cell": {"a": 5.125, "c": 13.8}, "sites": [["Mg", "3a", 0, 0, 0], ["Mg", "3a", 0, 0, 0.2163], ["Mg", "3a", 0, 0, 0.505], ["Mo", "3a", 0, 0, 0.7085], ["O", "9b", 0.034, 0.3337, 0.7737], ["O", "9b", 0.0453, 0.6736, 0.2799]], "relaxed_in": "r²SCAN", "starting_structure": "a calculated one from the Alexandria database", "slab": {"atoms": 50, "thickness_A": 23.0, "surface_cell": {"a": 5.13, "b": 5.13, "gamma": 120.0}}}, "ground_state": {"method": "r²SCAN", "program": "dft", "energy_above_hull_meV_per_atom": 44, "magnetic_order": "none"}, "notes_on_the_results": {"notes": ["As cut, the slab has an electric field inside, from a polar cut or from charge that passes between its sides, and it wasn't relaxed. Another termination of this face needn't have one. Such a field tilts a slab's levels, and makes its energy depend on its thickness. So its figures are unreliable, and none is given as a value."], "on_the_method": {"known_error": "None applies, since it gives no value."}}, "run_times": {"this_property": ["The learned potential PET-OMat, first guess at the structure, which DFT may not use (10 atoms): 8 s on 4 vCPUs (Intel Xeon).", "The learned potential PET-OMat, screening and relaxations of candidate slabs, 6 runs (at most 128 atoms): from 2.4 min (1 face) to 12 min (14 faces) on 16 vCPUs, summing to 29 min.", "r²SCAN single point, 2 runs (50 atoms, cell with vacuum): 40 s (16 k-points) and 6.9 min (121 k-points) on 4 vCPUs.", "r²SCAN single point, 13 runs: from 7 s (10 atoms, 96 k-points) to 6.0 min (90 atoms, 9 k-points, cell with vacuum) on 4 vCPUs, summing to 19 min.", "r²SCAN single point, 6 runs: from 4 s (90 atoms, 8 k-points, cell with vacuum) to 9 s (90 atoms, 56 k-points, cell with vacuum) on one H100 GPU, summing to 37 s.", "r²SCAN single point, 2 runs (90 atoms, cell with vacuum): 71 s (9 k-points) and 7.2 min (56 k-points) on 16 vCPUs (Intel Xeon).", "r²SCAN relaxation in a fixed cell, 4 runs (cell with vacuum): from 20 s (40 atoms, 9 k-points, 6 steps) to 86 s (90 atoms, 9 k-points, 7 steps) on 16 vCPUs (AMD EPYC), summing to 2.9 min.", "r²SCAN single point, 5 runs (cell with vacuum): from 12 s (60 atoms, 6 k-points) to 66 s (90 atoms, 16 k-points) on 16 vCPUs (AMD EPYC), summing to 2.5 min.", "r²SCAN single point (40 atoms, 6 k-points, cell with vacuum): 27 s on 4 vCPUs (AMD EPYC).", "r²SCAN single point with band energies, 2 runs (cell with vacuum): 54 s (60 atoms, 12 k-points, bands at 29 k-points) and 1.7 min (90 atoms, 16 k-points, bands at 20 k-points) on 16 vCPUs (AMD EPYC).", "r²SCAN single point with band energies (10 atoms, 98 k-points, bands at 1 k-point): 6 s on 4 vCPUs (AMD EPYC).", "HSE06 single point with band energies (10 atoms, 98 k-points, bands at 4 k-points): 24 s on 16 vCPUs (AMD EPYC).", "HSE06 single point, 2 runs (6 k-points, cell with vacuum): 51 s (40 atoms) and 1.7 min (60 atoms) on 16 vCPUs (AMD EPYC).", "r²SCAN single point with band energies (10 atoms, 4×4×4 k-mesh, bands at 1 k-point): 6 s on 4 vCPUs (Intel Xeon 6975P-C).", "Together these used 15 vCPU-hours and 37 s of an H100.", "These runs were for 6 cuts of its faces together."]}}